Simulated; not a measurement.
{"material": "amorphous P₀.₈Mg₀.₂O₂.₂ on monolayer MoS₂", "family": "amorphous insulators on monolayer channels", "design": {"channel": "MoS2", "host": "P", "guest": "Mg", "share": 0.2, "nitrogen": 0}, "what": "one cell of amorphous P₀.₈Mg₀.₂O₂.₂", "formula": "Mg7O77P28", "method": "Quenched from the melt with the learned potential PET-MAD, which also gave the vibrations, and relaxed with its cell in r²SCAN (our DFT code). The gap with vibrations is from one snapshot, so its difference from the gap at rest is noisy. A gap is at Γ. It passes over one filled level for every 20 anions, and up to as many empty ones that are spread over fewer than ten atoms. The optical permittivity is from r²SCAN in VASP.", "check_against_measurements": {"summary": "This method failed its check, against 20 barriers for holes by photoemission on MoS₂ and WS₂ of one or more layers. A change of insulator was 1.31 eV off (root mean square), where 0.5 was allowed and predicting no change gives 1.28. The values were 1.0 eV off, and the worst, one each of TiO₂ and ZnO, 2.5 eV. Three changes of channel on silica were 0.95 eV off, against 0.57. Six conduction edges by internal photoemission were from 0.4 eV too low to 1.4 eV too high. These figures are from before hydrogen was tethered to the anions in the melt. The channel's gap, which the barrier for electrons subtracts, is unchecked, as are the density, the permittivity and the bonds.", "properties": {}}, "caveats": ["By our own rule, a cell is partly crystallised if its cations' strongest Bragg peak is over half a perfect crystal's. Glassy ones have 0.15 to 0.4 of it, and some lie between.", "The hybrid's gaps of these glasses can miss those of real films by about 2 eV either way. Silica's is 9.9 eV against a measured 8.9 (Afanas'ev and Stesmans, 2000)."], "quench_ps": 14.4, "partly_crystallised": false, "density_g_cm3": 2.045, "optical_permittivity_zz": 2.023, "gap_ev": {"r2scan": 5.11, "hse06": 6.249, "dielectric_dependent_pbe0": 9.663, "dielectric_dependent_pbe0_with_vibrations": 8.577}, "cations": {"Mg": {"anions_around": 4.857, "median_bond_angstrom": 2.007}, "P": {"anions_around": 4.0, "median_bond_angstrom": 1.569}}, "largest_force_left_ev_angstrom": 1.487, "structure_from_learned_potential": {"lattice_angstrom": [[12.626, 0.0, 0.0], [0.0, 12.626, 0.0], [0.0, 0.0, 12.626]], "sites_fractional": [["O", 0.1853, 0.2319, 0.294], ["P", 0.578, 0.8848, 0.2716], ["P", 0.5521, 0.5042, 0.8548], ["Mg", 0.9326, 0.7972, 0.4973], ["P", 0.2364, 0.935, 0.1926], ["O", 0.9048, 0.1703, 0.2977], ["O", 0.4403, 0.0747, 0.4365], ["O", 0.6614, 0.1726, 0.583], ["P", 0.0842, 0.5283, 0.499], ["O", 0.7046, 0.8251, 0.0366], ["O", 0.6584, 0.2482, 0.9176], ["O", 0.1161, 0.6815, 0.1836], ["P", 0.179, 0.7633, 0.2356], ["O", 0.9624, 0.7458, 0.6385], ["O", 0.3208, 0.8731, 0.8876], ["O", 0.8879, 0.181, 0.963], ["O", 0.3274, 0.6658, 0.4985], ["O", 0.2791, 0.8115, 0.1738], ["O", 0.7865, 0.6875, 0.15], ["Mg", 0.1393, 0.5717, 0.0712], ["P", 0.1639, 0.8932, 0.5601], ["P", 0.8722, 0.5926, 0.4249], ["Mg", 0.5751, 0.5008, 0.1073], ["P", 0.3637, 0.7627, 0.8821], ["O", 0.5811, 0.5602, 0.6038], ["O", 0.4602, 0.2024, 0.5894], ["O", 0.2713, 0.5249, 0.1352], ["O", 0.2173, 0.9887, 0.0906], ["O", 0.0216, 0.3216, 0.9092], ["P", 0.6963, 0.3548, 0.9402], ["O", 0.4175, 0.4298, 0.572], ["P", 0.5082, 0.4745, 0.6275], ["O", 0.0699, 0.7149, 0.8078], ["O", 0.8273, 0.2468, 0.4946], ["O", 0.5459, 0.2542, 0.4411], ["O", 0.0471, 0.4181, 0.4778], ["P", 0.8538, 0.0788, 0.7279], ["O", 0.497, 0.4931, 0.9563], ["O", 0.0214, 0.8952, 0.7495], ["O", 0.9968, 0.6101, 0.4434], ["P", 0.8359, 0.0967, 0.0336], ["O", 0.6714, 0.9013, 0.3686], ["P", 0.015, 0.7445, 0.9304], ["P", 0.9529, 0.4201, 0.1597], ["O", 0.5874, 0.6234, 0.8309], ["O", 0.2702, 0.9066, 0.5138], ["O", 0.9138, 0.3249, 0.085], ["O", 0.4562, 0.4745, 0.197], ["P", 0.343, 0.4911, 0.2224], ["P", 0.9207, 0.3061, 0.9605], ["O", 0.3852, 0.228, 0.2285], ["O", 0.0842, 0.8341, 0.9693], ["O", 0.5994, 0.3551, 0.6223], ["O", 0.9028, 0.7778, 0.9071], ["O", 0.1283, 0.879, 0.2438], ["P", 0.5704, 0.2564, 0.5652], ["O", 0.295, 0.398, 0.2906], ["O", 0.8188, 0.1841, 0.7585], ["O", 0.2165, 0.7346, 0.3497], ["O", 0.7737, 0.1487, 0.1327], ["O", 0.1791, 0.5487, 0.4123], ["O", 0.8229, 0.6922, 0.4649], ["O", 0.1112, 0.57, 0.603], ["O", 0.7854, 0.0113, 0.9762], ["O", 0.9271, 0.0587, 0.1188], ["O", 0.4868, 0.4666, 0.7564], ["O", 0.9851, 0.0831, 0.7173], ["P", 0.7962, 0.5757, 0.2041], ["P", 0.5467, 0.7413, 0.8417], ["P", 0.6749, 0.7387, 0.1093], ["O", 0.8364, 0.4854, 0.4564], ["O", 0.2953, 0.6718, 0.9036], ["O", 0.8288, 0.0687, 0.5969], ["O", 0.1446, 0.9982, 0.6349], ["O", 0.5794, 0.9776, 0.2032], ["O", 0.4853, 0.8524, 0.338], ["Mg", 0.1938, 0.9358, 0.9472], ["P", 0.0501, 0.7779, 0.7082], ["P", 0.7704, 0.9687, 0.3789], ["O", 0.6273, 0.7803, 0.2199], ["O", 0.0694, 0.8776, 0.4914], ["O", 0.479, 0.7578, 0.9468], ["O", 0.296, 0.9869, 0.2784], ["O", 0.7351, 0.0797, 0.4283], ["O", 0.6952, 0.5244, 0.2295], ["O", 0.6368, 0.813, 0.8239], ["O", 0.8048, 0.999, 0.2625], ["O", 0.34, 0.2534, 0.4265], ["O", 0.8567, 0.9197, 0.4389], ["O", 0.1604, 0.8009, 0.6501], ["P", 0.2946, 0.2689, 0.2878], ["Mg", 0.7734, 0.8699, 0.8973], ["Mg", 0.3746, 0.9382, 0.4014], ["P", 0.077, 0.0052, 0.7397], ["O", 0.9298, 0.3874, 0.2696], ["O", 0.0318, 0.6406, 0.9844], ["O", 0.822, 0.9746, 0.771], ["O", 0.3421, 0.5857, 0.3117], ["O", 0.8725, 0.6025, 0.2975], ["O", 0.608, 0.6497, 0.0724], ["P", 0.7722, 0.1498, 0.5262], ["Mg", 0.9196, 0.3552, 0.4185], ["O", 0.06, 0.4529, 0.1275], ["O", 0.824, 0.3643, 0.9128], ["P", 0.8596, 0.1028, 0.2168], ["O", 0.8711, 0.5131, 0.1264], ["P", 0.2732, 0.629, 0.4047], ["P", 0.4332, 0.1886, 0.4603], ["O", 0.141, 0.0316, 0.8335], ["O", 0.4411, 0.7521, 0.7731], ["O", 0.6814, 0.4066, 0.0453], ["O", 0.6597, 0.4423, 0.8492]]}, "structure_after_r2scan": {"lattice_angstrom": [[12.037, -0.017, 0.752], [-0.017, 12.16, 0.628], [0.752, 0.628, 12.671]], "sites_fractional": [["O", 0.1093, 0.2573, 0.4241], ["P", 0.5659, 0.9153, 0.2553], ["P", 0.5546, 0.4625, 0.9002], ["Mg", 0.8911, 0.7779, 0.5058], ["P", 0.2672, 0.9678, 0.1106], ["O", 0.9479, 0.1264, 0.286], ["O", 0.4404, 0.1205, 0.4136], ["O", 0.6492, 0.1753, 0.5649], ["P", 0.0787, 0.5632, 0.5082], ["O", 0.6814, 0.8081, 0.0367], ["O", 0.7308, 0.2088, 0.9832], ["O", 0.1483, 0.7027, 0.1498], ["P", 0.2212, 0.7846, 0.1843], ["O", 0.9346, 0.7479, 0.6465], ["O", 0.3358, 0.8536, 0.853], ["O", 0.9339, 0.1872, 0.9697], ["O", 0.3374, 0.6968, 0.4679], ["O", 0.3196, 0.8407, 0.1006], ["O", 0.7722, 0.6822, 0.1655], ["Mg", 0.183, 0.5867, 0.048], ["P", 0.1252, 0.918, 0.5039], ["P", 0.8493, 0.5771, 0.4427], ["Mg", 0.5774, 0.4712, 0.154], ["P", 0.3761, 0.7412, 0.8818], ["O", 0.5899, 0.5531, 0.6531], ["O", 0.4411, 0.197, 0.5958], ["O", 0.3022, 0.5328, 0.1495], ["O", 0.2317, 0.0112, 0.0076], ["O", 0.0692, 0.3508, 0.911], ["P", 0.7329, 0.3384, 0.9782], ["O", 0.3991, 0.4461, 0.6387], ["P", 0.5046, 0.4675, 0.6774], ["O", 0.0776, 0.7178, 0.7826], ["O", 0.8435, 0.2399, 0.4775], ["O", 0.5298, 0.3041, 0.4561], ["O", 0.0611, 0.4435, 0.5032], ["P", 0.8226, 0.078, 0.7221], ["O", 0.4985, 0.4483, 0.0093], ["O", 0.0048, 0.9019, 0.7301], ["O", 0.9698, 0.6267, 0.4623], ["P", 0.8201, 0.1228, 0.0208], ["O", 0.6305, 0.9277, 0.3629], ["P", 0.0246, 0.7382, 0.9133], ["P", 0.981, 0.4223, 0.1664], ["O", 0.6088, 0.5817, 0.8711], ["O", 0.2309, 0.9494, 0.4371], ["O", 0.9434, 0.328, 0.095], ["O", 0.4436, 0.4084, 0.24], ["P", 0.3374, 0.4717, 0.2461], ["P", 0.9657, 0.3141, 0.9726], ["O", 0.2721, 0.1849, 0.3037], ["O", 0.0913, 0.837, 0.9321], ["O", 0.583, 0.3429, 0.6478], ["O", 0.9032, 0.7616, 0.9092], ["O", 0.1675, 0.9031, 0.1974], ["P", 0.5577, 0.2625, 0.5731], ["O", 0.2374, 0.392, 0.306], ["O", 0.7703, 0.182, 0.7466], ["O", 0.2758, 0.7462, 0.286], ["O", 0.8087, 0.1338, 0.144], ["O", 0.1642, 0.6071, 0.4033], ["O", 0.7743, 0.6636, 0.4835], ["O", 0.1054, 0.6096, 0.6034], ["O", 0.8044, 0.0182, 0.9773], ["O", 0.973, 0.015, 0.1142], ["O", 0.488, 0.4333, 0.8106], ["O", 0.9587, 0.0989, 0.712], ["P", 0.7988, 0.5667, 0.2233], ["P", 0.5698, 0.707, 0.8511], ["P", 0.6526, 0.73, 0.1329], ["O", 0.8383, 0.4573, 0.4734], ["O", 0.2988, 0.651, 0.9288], ["O", 0.8118, 0.0581, 0.5949], ["O", 0.0939, 0.0234, 0.5736], ["O", 0.608, 0.9983, 0.1688], ["O", 0.4474, 0.9075, 0.3043], ["Mg", 0.2021, 0.9452, 0.8826], ["P", 0.0376, 0.7826, 0.6863], ["P", 0.7501, 0.9596, 0.3802], ["O", 0.6055, 0.7901, 0.2339], ["O", 0.0264, 0.8816, 0.4571], ["O", 0.4857, 0.7406, 0.9492], ["O", 0.3336, 0.0389, 0.1665], ["O", 0.7381, 0.0836, 0.4163], ["O", 0.6997, 0.4946, 0.2558], ["O", 0.6683, 0.7773, 0.8204], ["O", 0.823, 0.9652, 0.2721], ["O", 0.3135, 0.284, 0.4611], ["O", 0.7909, 0.8906, 0.4681], ["O", 0.1428, 0.8248, 0.6021], ["P", 0.2225, 0.2715, 0.367], ["Mg", 0.7789, 0.8649, 0.9093], ["Mg", 0.3426, 0.0325, 0.3237], ["P", 0.058, 0.0179, 0.6974], ["O", 0.9569, 0.3798, 0.2798], ["O", 0.0531, 0.6314, 0.9709], ["O", 0.7942, 0.9675, 0.7769], ["O", 0.3534, 0.5568, 0.3326], ["O", 0.8658, 0.5991, 0.3129], ["O", 0.5804, 0.6325, 0.126], ["P", 0.7724, 0.1437, 0.5099], ["Mg", 0.9675, 0.3468, 0.4329], ["O", 0.0939, 0.4604, 0.1211], ["O", 0.8558, 0.3739, 0.9304], ["P", 0.9108, 0.0623, 0.2043], ["O", 0.8901, 0.5181, 0.1416], ["P", 0.2869, 0.6536, 0.3837], ["P", 0.4206, 0.2192, 0.4695], ["O", 0.1502, 0.0399, 0.7594], ["O", 0.4679, 0.705, 0.7819], ["O", 0.695, 0.3789, 0.081], ["O", 0.6623, 0.3828, 0.8864]]}, "run_times": ["r²SCAN and HSE06 on the channel in our DFT code, 2 runs (3 to 12 atoms): 8 to 30 s each on 16 vCPUs (AMD EPYC, Intel Xeon).", "melt, quench and vibrations of the glass with PET-MAD, 6 runs (112 atoms): 2,535 to 2,893 s each on 4 vCPUs (AMD EPYC).", "r²SCAN relaxation of the glass in our DFT code, with no result: 626 s on 16 vCPUs (AMD EPYC).", "r²SCAN relaxation of the glass in our DFT code, 5 runs (112 atoms): 201 to 725 s each on 16 vCPUs (AMD EPYC).", "levels of the glass in our DFT code, once with HSE06 and twice with dielectric-dependent PBE0, 5 runs (112 atoms): 288 to 422 s each on 16 vCPUs (AMD EPYC).", "melt and quench of the film with PET-MAD, 16 runs (140 atoms): 1,125 to 2,765 s each on 4 vCPUs (AMD EPYC, Intel Xeon).", "relaxation of the sheet on the film with PET-MAD and D3, 16 runs (176 atoms): 482 to 892 s each on 4 vCPUs (AMD EPYC).", "r²SCAN+rVV10 relaxation of the stack in our DFT code, 16 runs (176 atoms): 70 to 193 s each on 16 vCPUs (AMD EPYC, Intel Xeon)."]}